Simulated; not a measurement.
{"formula": "WNi4Pt", "space_group": "F-43m", "property": "Bader charges", "method": {"name": "r²SCAN, with Bader's analysis of the density", "program": "our DFT code", "known_error": "In our tests on over 100 crystals, our DFT code's and VASP's mean charges of an element differed by 0.01 e in the median, and by about 0.3 e at most, in perchlorates, where our DFT code's match a calculation with all the electrons."}, "notes": ["A Bader charge is not an oxidation state: in a salt it's usually smaller, and in an alloy it also counts how the atoms share the space.", "Our own script averages the atoms' charges, and gives any maximum of the density on a bond between two like atoms of a non-metal or metalloid to those atoms.", "Electrons between the atoms, as in an electride, count as an atom's unless the density has a maximum there.", "The values leave out spin–orbit coupling."], "caution": "The crystal's structure or ground state is in some doubt; see the notes after the results.", "structure": {"cell": {"a": 6.569}, "sites": [["W", "4a", 0, 0, 0], ["Ni", "16e", 0.6251, 0.6251, 0.6251], ["Pt", "4c", 0.25, 0.25, 0.25]], "relaxed_in": "r²SCAN", "starting_structure": "a calculated one from the Alexandria database"}, "values": {"mean_charges_e": {"W": 1.08, "Ni": -0.09, "Pt": -0.73}, "mean_basin_volumes_Å3": {"W": 13.8, "Ni": 10.0, "Pt": 17.0}}, "ground_state": {"method": "r²SCAN", "program": "our DFT code", "energy_above_hull_meV_per_atom": 22, "magnetic_order": "ferromagnetic"}, "notes_on_the_results": {"notes": ["The remaining notes are on the crystal's structure and ground state.", "DFT often gives a metal weak moments that the real one lacks, so this one's may not be real."]}, "run_times": {"this_property": ["Our DFT code, r²SCAN single point with Bader charges (6 atoms, 12×12×12 k-mesh, spin-polarised): 73 s on 4 vCPUs (AMD EPYC)."]}}